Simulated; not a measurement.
{"formula": "TlGe3TaO9", "space_group": "P-6c2", "property": "infrared spectrum", "method": {"name": "r²SCAN, from the harmonic vibrations at Γ and the Born charges", "program": "dft", "known_error": "In our tests of r²SCAN on 200 measured infrared and Raman lines of 41 crystals, half of the frequencies were within 1.6% and nine in ten within 7%, soft ones worst, but no intensity was compared with a measurement."}, "notes": ["By symmetry, the optical modes are 7A1′ + 12E″, seen in Raman spectra alone; 6A2″, seen in infrared spectra alone; 15E′, seen in both Raman and infrared spectra; and 5A1″ + 9A2′, seen in neither.", "Only a few kinds of bond are examined in naming a mode's motion, so it may also stretch others.", "The lines are at their harmonic, transverse frequencies. Stability away from Γ wasn't calculated. Intensities are areas, averaged over directions and for a mole of the formula as it's written. A relative one has the largest as 100, and is null where symmetry forbids the line. Brackets give the direction of the field that is absorbed. Only the main shares of the kinetic energy are given.", "The values leave out spin–orbit coupling.", "The remaining notes are on the crystal's structure and ground state.", "In a wide-gap oxide of Ti, V, Nb, Ta, Mo or W, the gap in r²SCAN is typically 0 to 15% below the measured edge of absorption, by our tests."], "caution": "Some of these results are doubtful; see the notes after them.", "structure": {"cell": {"a": 7.047, "c": 10.196}, "sites": [["Tl", "2a", 0, 0, 0], ["Ge", "6k", 0.4511, 0.0445, 0.25], ["Ta", "2c", "1/3", "2/3", 0], ["O", "6k", 0.4032, 0.2666, 0.25], ["O", "12l", 0.1063, 0.4333, 0.1102]], "relaxed_in": "r²SCAN", "starting_structure": "a measured one from the Crystallography Open Database"}, "values": {"infrared_active_lines": 21, "strongest_line_cm-1": 732, "its_intensity_km_per_mol": 3772, "total_intensity_km_per_mol": 12616, "highest_polar_longitudinal_frequency_cm-1": 930, "lines": [{"frequency_cm-1": 30, "symmetry": "E″", "relative_intensity": null, "raman_active": true, "kinetic_energy": "Tl 97%"}, {"frequency_cm-1": 32, "symmetry": "A2′", "relative_intensity": null, "raman_active": false, "kinetic_energy": "Tl 98%"}, {"frequency_cm-1": 33, "symmetry": "A2″ (∥ c)", "relative_intensity": 0, "raman_active": false, "kinetic_energy": "Tl 72%"}, {"frequency_cm-1": 42, "symmetry": "E′ (⊥ c)", "relative_intensity": 2, "raman_active": true, "kinetic_energy": "Tl 72%"}, {"frequency_cm-1": 69, "symmetry": "E″", "relative_intensity": null, "raman_active": true, "kinetic_energy": "O 71%, Ge 24%", "motion": "turns Ge₃O₉ groups"}, {"frequency_cm-1": 100, "symmetry": "E″", "relative_intensity": null, "raman_active": true, "kinetic_energy": "Ta 71%, O 19%"}, {"frequency_cm-1": 107, "symmetry": "A2″ (∥ c)", "relative_intensity": 0, "raman_active": false, "kinetic_energy": "O 89%", "motion": "bends Ge₃O₉ groups"}, {"frequency_cm-1": 114, "symmetry": "E′ (⊥ c)", "relative_intensity": 0, "raman_active": true, "kinetic_energy": "Ge 67%, O 33%", "motion": "shifts Ge₃O₉ groups"}, {"frequency_cm-1": 116, "symmetry": "E″", "relative_intensity": null, "raman_active": true, "kinetic_energy": "O 63%, Ge 36%", "motion": "turns Ge₃O₉ groups"}, {"frequency_cm-1": 119, "symmetry": "A2′", "relative_intensity": null, "raman_active": false, "kinetic_energy": "Ge 51%, O 30%, Ta 17%", "motion": "turns Ge₃O₉ groups"}, {"frequency_cm-1": 135, "symmetry": "A1″", "relative_intensity": null, "raman_active": false, "kinetic_energy": "O 63%, Ge 37%"}, {"frequency_cm-1": 153, "symmetry": "A1′", "relative_intensity": null, "raman_active": true, "kinetic_energy": "Ge 82%, O 18%", "motion": "turns Ge₃O₉ groups"}, {"frequency_cm-1": 153, "symmetry": "E′ (⊥ c)", "relative_intensity": 1, "raman_active": true, "kinetic_energy": "Ge 38%, Ta 34%, O 28%"}, {"frequency_cm-1": 160, "symmetry": "E″", "relative_intensity": null, "raman_active": true, "kinetic_energy": "O 83%", "motion": "bends Ge₃O₉ groups"}, {"frequency_cm-1": 176, "symmetry": "E″", "relative_intensity": null, "raman_active": true, "kinetic_energy": "O 96%", "motion": "bends Ge₃O₉ groups"}, {"frequency_cm-1": 193, "symmetry": "A2′", "relative_intensity": null, "raman_active": false, "kinetic_energy": "Ta 60%, Ge 30%"}, {"frequency_cm-1": 201, "symmetry": "E′ (⊥ c)", "relative_intensity": 6, "raman_active": true, "kinetic_energy": "Ge 51%, O 49%", "motion": "bends Ge₃O₉ groups"}, {"frequency_cm-1": 213, "symmetry": "A2″ (∥ c)", "relative_intensity": 25, "raman_active": false, "kinetic_energy": "O 58%, Ta 40%"}, {"frequency_cm-1": 218, "symmetry": "E′ (⊥ c)", "relative_intensity": 0, "raman_active": true, "kinetic_energy": "Ge 52%, O 39%", "motion": "bends Ge₃O₉ groups"}, {"frequency_cm-1": 222, "symmetry": "A2′", "relative_intensity": null, "raman_active": false, "kinetic_energy": "O 61%, Ge 31%", "motion": "bends Ge₃O₉ groups"}, {"frequency_cm-1": 253, "symmetry": "A1″", "relative_intensity": null, "raman_active": false, "kinetic_energy": "O 75%, Ge 25%", "motion": "bends Ge₃O₉ groups"}, {"frequency_cm-1": 258, "symmetry": "A1′", "relative_intensity": null, "raman_active": true, "kinetic_energy": "O 67%, Ge 33%", "motion": "bends Ge₃O₉ groups"}, {"frequency_cm-1": 262, "symmetry": "E″", "relative_intensity": null, "raman_active": true, "kinetic_energy": "O 70%, Ge 27%", "motion": "bends Ge₃O₉ groups"}, {"frequency_cm-1": 263, "symmetry": "E′ (⊥ c)", "relative_intensity": 13, "raman_active": true, "kinetic_energy": "O 82%, Ge 18%", "motion": "bends Ge₃O₉ groups"}, {"frequency_cm-1": 285, "symmetry": "A2″ (∥ c)", "relative_intensity": 1, "raman_active": false, "kinetic_energy": "O 73%, Ge 16%", "motion": "bends Ge₃O₉ groups"}, {"frequency_cm-1": 310, "symmetry": "E′ (⊥ c)", "relative_intensity": 32, "raman_active": true, "kinetic_energy": "O 75%, Ta 16%", "motion": "bends Ge₃O₉ groups"}, {"frequency_cm-1": 322, "symmetry": "A1″", "relative_intensity": null, "raman_active": false, "kinetic_energy": "O 96%", "motion": "bends Ge₃O₉ groups"}, {"frequency_cm-1": 329, "symmetry": "E″", "relative_intensity": null, "raman_active": true, "kinetic_energy": "O 84%", "motion": "bends Ge₃O₉ groups"}, {"frequency_cm-1": 380, "symmetry": "E′ (⊥ c)", "relative_intensity": 6, "raman_active": true, "kinetic_energy": "O 89%", "motion": "bends Ge₃O₉ groups"}, {"frequency_cm-1": 384, "symmetry": "A2′", "relative_intensity": null, "raman_active": false, "kinetic_energy": "O 63%, Ge 31%", "motion": "bends Ge₃O₉ groups"}, {"frequency_cm-1": 390, "symmetry": "A1′", "relative_intensity": null, "raman_active": true, "kinetic_energy": "Ge 53%, O 47%", "motion": "bends Ge₃O₉ groups"}, {"frequency_cm-1": 403, "symmetry": "E′ (⊥ c)", "relative_intensity": 10, "raman_active": true, "kinetic_energy": "O 86%", "motion": "bends Ge₃O₉ groups"}, {"frequency_cm-1": 406, "symmetry": "E″", "relative_intensity": null, "raman_active": true, "kinetic_energy": "O 72%, Ge 27%", "motion": "bends Ge₃O₉ groups"}, {"frequency_cm-1": 415, "symmetry": "A2′", "relative_intensity": null, "raman_active": false, "kinetic_energy": "O 62%, Ge 30%", "motion": "bends Ge₃O₉ groups"}, {"frequency_cm-1": 422, "symmetry": "E″", "relative_intensity": null, "raman_active": true, "kinetic_energy": "O 62%, Ge 27%", "motion": "bends Ge₃O₉ groups"}, {"frequency_cm-1": 436, "symmetry": "A2″ (∥ c)", "relative_intensity": 0, "raman_active": false, "kinetic_energy": "O 68%, Ge 25%", "motion": "bends Ge₃O₉ groups"}, {"frequency_cm-1": 460, "symmetry": "A1′", "relative_intensity": null, "raman_active": true, "kinetic_energy": "O 91%", "motion": "bends Ge₃O₉ groups"}, {"frequency_cm-1": 486, "symmetry": "A1″", "relative_intensity": null, "raman_active": false, "kinetic_energy": "O 76%, Ge 24%", "motion": "bends Ge₃O₉ groups"}, {"frequency_cm-1": 512, "symmetry": "A1′", "relative_intensity": null, "raman_active": true, "kinetic_energy": "O 91%", "motion": "stretches Ge–O symmetrically"}, {"frequency_cm-1": 512, "symmetry": "A2′", "relative_intensity": null, "raman_active": false, "kinetic_energy": "O 89%", "motion": "stretches Ge–O symmetrically"}, {"frequency_cm-1": 541, "symmetry": "E′ (⊥ c)", "relative_intensity": 3, "raman_active": true, "kinetic_energy": "O 59%, Ge 41%", "motion": "stretches Ge–O"}, {"frequency_cm-1": 543, "symmetry": "E′ (⊥ c)", "relative_intensity": 22, "raman_active": true, "kinetic_energy": "O 59%, Ge 40%", "motion": "stretches Ge–O"}, {"frequency_cm-1": 732, "symmetry": "A2″ (∥ c)", "relative_intensity": 100, "raman_active": false, "kinetic_energy": "O 85%", "motion": "stretches Ge–O antisymmetrically"}, {"frequency_cm-1": 773, "symmetry": "E″", "relative_intensity": null, "raman_active": true, "kinetic_energy": "O 88%", "motion": "stretches Ge–O antisymmetrically"}, {"frequency_cm-1": 783, "symmetry": "E′ (⊥ c)", "relative_intensity": 99, "raman_active": true, "kinetic_energy": "O 89%", "motion": "stretches Ge–O"}, {"frequency_cm-1": 800, "symmetry": "E″", "relative_intensity": null, "raman_active": true, "kinetic_energy": "O 90%", "motion": "stretches Ge–O antisymmetrically"}, {"frequency_cm-1": 803, "symmetry": "E′ (⊥ c)", "relative_intensity": 7, "raman_active": true, "kinetic_energy": "O 90%", "motion": "stretches Ge–O"}, {"frequency_cm-1": 833, "symmetry": "A2′", "relative_intensity": null, "raman_active": false, "kinetic_energy": "O 90%", "motion": "stretches Ge–O antisymmetrically"}, {"frequency_cm-1": 835, "symmetry": "A1′", "relative_intensity": null, "raman_active": true, "kinetic_energy": "O 90%", "motion": "stretches Ge–O antisymmetrically"}, {"frequency_cm-1": 884, "symmetry": "A2′", "relative_intensity": null, "raman_active": false, "kinetic_energy": "O 92%", "motion": "stretches Ge–O symmetrically"}, {"frequency_cm-1": 918, "symmetry": "E′ (⊥ c)", "relative_intensity": 0, "raman_active": true, "kinetic_energy": "O 97%", "motion": "stretches Ge–O"}, {"frequency_cm-1": 919, "symmetry": "E′ (⊥ c)", "relative_intensity": 4, "raman_active": true, "kinetic_energy": "O 97%", "motion": "stretches Ge–O"}, {"frequency_cm-1": 973, "symmetry": "A1′", "relative_intensity": null, "raman_active": true, "kinetic_energy": "O 95%", "motion": "stretches Ge–O symmetrically"}, {"frequency_cm-1": 988, "symmetry": "A1″", "relative_intensity": null, "raman_active": false, "kinetic_energy": "O 90%", "motion": "stretches Ge–O antisymmetrically"}]}, "ground_state": {"method": "r²SCAN", "program": "dft", "energy_above_hull_meV_per_atom": 15, "magnetic_order": "none"}, "notes_on_the_results": {"notes": ["The second strongest line, at 783 cm⁻¹, is 99% as strong as the strongest, so a small error could make them change places.", "The Born charges, as means over directions and each element's atoms, are 1.73 for Tl, 3.71 for Ge, 6.70 for Ta and −2.17 for O. A line's dipole needn't follow from the mean Born charges, since their principal values run from 1.19 to 2.00 for Tl and from −4.14 to −1.15 for O."]}, "run_times": {"this_property": ["r²SCAN DFPT Γ-point phonons, permittivity and Born charges with their ground state (28 atoms, 48 k-points, further k-points of its own for the field's response): 2.5 min on 16 vCPUs (Intel Xeon)."]}}